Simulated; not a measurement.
{"formula": "NaTbF4", "space_group": "I4_1/amd", "property": "band gap", "method": {"name": "HSE06, without phonons or spin–orbit coupling", "program": "our DFT code"}, "notes": ["Real 4f levels can lie within the gap, and absorb light below it.", "The remaining notes are on the crystal's structure and ground state.", "Tb is calculated as trivalent, with its 4f electrons held in the core, so their moment and levels are left out. Its PAW file is pslibrary's, regenerated with an added f projector that was set by agreement with VASP."], "structure": {"origin_choice": 2, "cell": {"a": 5.419, "c": 10.739}, "sites": [["Na", "4a", 0, 0.75, 0.125], ["Tb", "4b", 0, 0.25, 0.375], ["F", "16f", 0.2667, 0, 0]], "relaxed_in": "r²SCAN", "starting_structure": "a calculated one from the Open Quantum Materials Database"}, "values": {"band_gap_eV": 9.22, "gap_type": "direct", "valence_top_at": "Γ", "conduction_bottom_at": "Γ", "least_direct_gap_eV": 9.22}, "ground_state": {"method": "r²SCAN", "program": "our DFT code", "energy_above_hull_meV_per_atom": 27, "band_gap_eV": 7.79, "magnetic_order_without_4f_moments": "none"}, "notes_on_the_results": {"notes": ["The remaining notes are on the crystal's structure and ground state.", "The crystal lies 27 meV per atom above another structure of this formula, one built by analogy with a form of NaYF₄, in space group P1.", "Tb's filled 4f level can really lie above the anions' bands, and narrow the gap greatly. Tb₂O₃'s measured optical gap is 3.8 eV (quoted by Gillen et al., arXiv:1208.0503), while in our test HSE06 gave 5.1 with Tb's 4f shell frozen."], "on_the_method": {"known_error": "In our tests on 19 halides to which it gave over 6 eV, HSE06 was 2 eV narrower than the measured gap on average."}}, "run_times": {"this_property": ["Our DFT code, HSE06 single point with band energies (12 atoms, 32 k-points, bands at 1 k-point): 13 s on 16 vCPUs (Intel Xeon)."]}}